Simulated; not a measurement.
{"formula": "Cs2SiSe3", "space_group": "C2/m", "property": "relaxed structure and formation energy", "method": {"name": "r²SCAN+rVV10", "program": "dft"}, "notes": ["A learned potential took the relaxation's first steps, and DFT finished it. No distortion of lower symmetry was looked for, except any that an order of spins or orbitals brings, so the crystal may be unstable against one.", "The hull is built from a list of measured and predicted phases of these elements, in the same method. Most of those were relaxed by a learned potential and then loosely by DFT, which in a few left the potential's cell as it was.", "A label such as Cs1 counts that element's sites, in the structure's order.", "The formation energy is relative to bcc Cs, diamond Si and trigonal Se.", "Our list of phases has no other structure of this formula, so none was compared.", "The gap in r²SCAN+rVV10 is typically 20 to 30% too narrow, by our tests."], "structure": {"cell": {"a": 13.979, "b": 7.361, "c": 10.169, "beta": 123.95}, "sites": [["Cs", "4i", 0.0825, 0, 0.36], ["Cs", "4i", 0.2978, 0, 0.1821], ["Si", "4i", 0.387, 0, 0.822], ["Se", "4g", 0, 0.2654, 0], ["Se", "4i", 0.2118, 0, 0.776], ["Se", "4i", 0.3937, 0, 0.6092]], "relaxed_in": "r²SCAN+rVV10", "before_relaxation": {"source": "a calculated one, made by putting other elements into a structure from the Materials Project or the Crystallography Open Database and relaxing it with the learned potential PET-OMat", "space_group": "C2/m", "cell": {"a": 14.603, "b": 7.512, "c": 10.567, "beta": 125.37}, "sites": [["Cs", "4i", 0.0833, 0, 0.3637], ["Cs", "4i", 0.3054, 0, 0.182], ["Si", "4i", 0.3869, 0, 0.8258], ["Se", "4g", 0, 0.2675, 0], ["Se", "4i", 0.2157, 0, 0.7784], ["Se", "4i", 0.3905, 0, 0.6168]]}}, "values": {"formation_energy_eV_per_atom": -1.189, "energy_above_hull_meV_per_atom": 0, "cohesive_energy_eV_per_atom": 3.6, "band_gap_eV": 2.59, "gap_is_direct": false, "least_direct_gap_eV": 2.67, "density_g_per_cm3": 4.06, "volume_Å3_per_atom": 36.17, "magnetic_order": "none", "dimensions_of_bonding": 3, "is_polar": false, "nearest_neighbours_Å": {"Si–Se": 2.22, "Cs–Se": 3.53}, "neighbours": {"Cs1": "7 Se at 3.53 to 3.72 Å", "Cs2": "7 Se at 3.59 to 4.00 Å [2 more Se at 4.50 Å]", "Si": "4 Se (2 at 2.22 and 2 at 2.36 Å) [SiSe₄ tetrahedron, angles 94 to 116°]", "Se1": "2 Si at 2.36 Å (86° apart) and 4 Cs (2 at 3.72 and 2 at 4.00 Å)", "Se2": "1 Si at 2.22 Å and 5 Cs at 3.53 to 3.72 Å", "Se3": "1 Si at 2.22 Å and 5 Cs at 3.59 to 3.76 Å"}, "shortest_distances_of_other_pairs_Å": {"Si–Si": 3.21}, "lowest_mixture_of_other_formulas": [{"formula": "Cs4SiSe4", "space_group": "P-43n", "share_of_atoms": 0.5, "formation_energy_eV_per_atom": -1.307, "structure_is_from": "the Materials Project"}, {"formula": "Cs2Si2Se5", "space_group": "C2/c", "share_of_atoms": 0.5, "formation_energy_eV_per_atom": -1.002, "structure_is_from": "the Materials Project"}], "energy_above_that_mixture_meV_per_atom": -34}, "notes_on_the_results": {"notes": ["Through its 4 Se, Si shares an edge with 1 Si. That count leaves out Cs.", "The relaxed crystal is itself among the listed phases, one built by analogy with a form of Cs₂GeSe₃.", "No moments survive from a start with parallel spins.", "The band gap is indirect, from Γ to the zone-boundary point k = (1, 0, −0.5). The least direct gap lies at the zone-boundary point k = (1, 0, −0.5). Here k is in the reciprocal axes of the conventional cell."], "on_the_method": {"known_error": "On compounds with a large volume per atom in our tests, it missed measured formation enthalpies by 0.06 eV per atom and volumes by 1.7% on average. Its competing phases and elements may have used any of our builds. Put on one zero, their energies agreed within 0.13 meV per atom in nine of ten, but about one magnetic run in fifty ended in another state."}}, "run_times": {"relaxation_and_ground_state": ["The learned potential PET-MAD, first guess at the structure, which DFT may not use (12 atoms): 13 s on 4 vCPUs (AMD EPYC).", "r²SCAN+rVV10 single point (12 atoms, 3×3×3 k-mesh, spin-polarised): 27 s on 4 vCPUs (Intel Xeon).", "r²SCAN+rVV10 relaxation, 2 runs (12 atoms): 9 s (3×3×3 k-mesh, 6 steps) and 11 s (100 k-points, 2 steps) on 16 vCPUs (AMD EPYC).", "r²SCAN+rVV10 single point with band energies, 2 runs (12 atoms, 3×3×3 k-mesh): 7 s (bands at 22 k-points) and 14 s (bands at 66 k-points) on 16 vCPUs.", "Together these used 14 vCPU-minutes."]}}